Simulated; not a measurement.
{"film": "amorphous Si₄O₅N₂", "guest": "Ni", "charge": "0", "method": "Plane-wave PAW DFT in our DFT code, at Γ, in fixed periodic cells with one added atom of the guest. Many starts were proposed by a learned potential, and r²SCAN found every structure here, with a cutoff of 330 eV, coarse grids and a held total spin. Energies are single points at those structures, with a free spin and the program's search for lower electronic states, in r²SCAN, r²SCAN+rVV10 and PBEsol at 570 eV, and in HSE06 and DD-PBE0 at 510 eV. (The cutoffs are smooth, and the program's warnings quote their upper ends, 10% higher.) Another method may prefer another site, spin or path than r²SCAN's. DD-PBE0 is PBE0 with 1/ε∞ of exact exchange, here 0.39. A full shell with a wide gap was tested for a magnetic state only in r²SCAN. There is no spin–orbit coupling, and no thermal or zero-point term. A cell's highest filled and lowest empty Kohn–Sham levels are given where they lie at the guest, shifted for its images, which can put them outside the gap.", "cells": "The film is modelled by 6 periodic cells, with no surface, which were chosen from 32 for a low energy, a wide gap and few dangling bonds. First learned NEP potentials quenched them from the melt at a median rate of about 4 K/ps and a chosen density, with springs against gas molecules, and the learned PET-MAD-S 1.6 annealed those. r²SCAN, in an earlier build of our DFT code, then aged each by keeping whichever of over 100 local disturbances lowered it, and r²SCAN+rVV10 relaxed it to zero stress. This record uses 2 of them.", "check_against_measurements": "This film and charge haven't been checked. In the method's main check, which it missed, singly charged ions' barriers in SiO₂ and As₂Se₃ were about a quarter too low. Six looser comparisons were from 56% too low to 31% too high, and four disputed or doubtful measurements were missed by factors of 2 to 9.", "known_errors": "Cells' barriers scatter by a median 21% of their mean. A missed chain leaves a barrier too high, and a missed site too low. Searched twice as hard from another seed, 11 barriers under 2.8 eV moved by a mean of 7% (37% at worst). Higher ones are usually too high: 11 moved by a mean of 12% (39% at worst), mostly downwards. The RPA, at r²SCAN's structures, differed from 113 full shells' barriers by a mean of 4%, and VASP's r²SCAN from 14 barriers by 1%. In cells four times as large, 9 barriers at charge +1 moved by a mean of 1.4%, and 3 other saddles weren't found again. Real films have rarer and deeper traps, and other defects, than a few small cells do.", "film_alone": {"atoms_in_a_cell": {"N": 20, "O": 50, "Si": 40}, "density_g_per_cm3": 2.5, "r²SCAN_permittivity_at_Γ_as_a_median_of_three_cells": {"static": 4.71, "optical": 2.55}, "gap_at_Γ_eV": {"r²SCAN": 4.7, "r²SCAN+rVV10": 4.6, "PBEsol": 4.09, "HSE06": 5.65, "DD-PBE0": 7.7}}, "definitions": "A cell's barrier is the highest top on the lowest chain of hops found that takes the guest from its lowest site to a site at least 10 Å away, and counts from the lowest site. The search, in r²SCAN, pulled the guest from the low sites in many directions, ran elastic bands between some of them, converged the saddles that mattered, and relaxed to both sides of each. The other methods were run only at the first site and r²SCAN's one or two highest tops, so they can miss their own highest. It's that atom's own barrier, with no field and no other defect. The charge is the whole cell's, and the barrier has no correction for its images. The film's strain energy is that of its atoms as they stand, with the guest taken away, over the untouched film. Its lasting change compares the last site with the first, each emptied and relaxed. Two of the film's atoms count as bonded up to 0.33 Å over their covalent radii's sum, unless both are Si, Ge, B or P and they share two or more N, O or C neighbours. A bond is listed as broken or made only if their distance also changes by over 0.5 Å, and a metal's contacts with metals, Si or Ge aren't listed.", "this_charge's_mean_energy_over_the_stablest_at_mid-gap_eV": {"r²SCAN": 0.0, "HSE06": 0.02}, "mean_barrier_eV": {"r²SCAN": 2.61, "r²SCAN+rVV10": 2.61, "PBEsol": 2.36, "HSE06": 2.63, "DD-PBE0": 2.71}, "methods_spread_percent_of_r²SCAN's": 13, "methods_agree_on_the_cells'_order": true, "rates": {"about": "log₁₀ of the rate a second of such a move, from each method's mean barrier, with an assumed prefactor of 10¹³ a second, no field, and the film and the charge unchanged. An error of 0.2 eV is 1.5 powers of ten at 400 °C.", "100 °C": {"r²SCAN": -22.3, "r²SCAN+rVV10": -22.3, "PBEsol": -18.9, "HSE06": -22.5, "DD-PBE0": -23.6, "r²SCAN's_slowest_and_fastest_cells": [-25.9, -18.6]}, "400 °C": {"r²SCAN": -6.5, "r²SCAN+rVV10": -6.5, "PBEsol": -4.7, "HSE06": -6.7, "DD-PBE0": -7.3, "r²SCAN's_slowest_and_fastest_cells": [-8.6, -4.5]}}, "by_cell": {"cell 1": {"search": "491 pulls and 15 bands met 127 sites and 60 converged saddles, in 13,428 force calls, of which the last 3,805 gained little or nothing.", "barrier_eV": {"r²SCAN": 2.34, "r²SCAN+rVV10": 2.35, "PBEsol": 2.24, "HSE06": 2.34, "DD-PBE0": 2.39}, "r²SCAN": {"lowest_site": {"film's_bonds_changed": "none", "neighbours_Å": "N 1.85, N 1.94, Si 2.14", "guest's_Bader_charge_e": 0.04, "cell's_moment_μB": 0, "highest_filled_level": {"over_the_film's_valence_edge_eV": 2.17, "share_on_the_guest": 0.9}, "film's_strain_energy_eV": 0.96, "atoms_within_3.6_Å_of_the_guest_xyz": "N -0.76 0.00 1.69; N 0.42 -0.40 -1.85; Si -1.51 -1.37 0.65; Si -0.30 1.03 -2.61; Si -0.42 -1.96 -2.03; N -1.65 -2.20 -0.90; Si 1.95 -1.31 -2.05; N -0.76 2.55 -1.87; O -3.02 -0.67 1.04; Si -2.40 0.27 2.23; Si -0.32 -0.02 3.34; O 3.14 -0.70 -1.13; O -1.44 -2.64 1.69; N 1.06 -2.83 -1.76"}, "highest_top": {"distance_from_the_lowest_site_Å": 6.2, "film's_bonds_changed_since_then": "none", "neighbours_Å": "N 1.97, N 2.04, Si 2.04, Si 2.24, O 2.35", "guest's_Bader_charge_e": 0.04, "cell's_moment_μB": 0, "highest_filled_level": {"over_the_film's_valence_edge_eV": 2.6, "share_on_the_guest": 0.87}, "film's_strain_energy_eV": 0.61, "atoms_within_3.6_Å_of_the_guest_xyz": "N 1.25 -0.52 -1.43; N 1.13 0.66 1.56; Si 1.99 -0.32 0.30; Si -0.17 1.86 1.23; O -1.00 2.12 -0.19; Si 0.76 -2.01 -2.16; O 2.32 -1.80 0.87; O -0.09 -2.98 0.88; O -0.88 -2.06 -2.17; N -1.36 1.59 2.53; O -0.57 -1.24 3.00; Si 2.67 0.29 -2.02; N 3.40 0.31 -0.46; Si 1.47 -3.11 0.41; O -3.04 -0.55 -1.67"}, "hops": [{"top_eV": 2.32, "neighbours_at_the_top_Å": "N 1.96, N 2.13, Si 2.38", "next_site_eV": 1.04, "neighbours_there_Å": "N 1.79, O 2.12, Si 2.14", "guest_moves_Å": 4.4, "film's_largest_move_Å": 0.6, "lesser_sites_passed": 4}, {"top_eV": 1.99, "neighbours_at_the_top_Å": "N 1.84, O 2.07, Si 2.35, N 2.54", "next_site_eV": 1.09, "neighbours_there_Å": "N 1.88, O 2.00, Si 2.00, N 2.06, Si 2.46", "guest_moves_Å": 2.5, "film's_largest_move_Å": 0.9, "lesser_sites_passed": 2}, {"top_eV": 2.21, "neighbours_at_the_top_Å": "O 1.85, Si 2.02, N 2.13, O 2.17, O 2.45, Si 2.64", "next_site_eV": 1.43, "neighbours_there_Å": "O 1.81, N 1.86, Si 2.16, O 2.31, Si 2.36", "guest_moves_Å": 2.4, "film's_largest_move_Å": 0.6, "lesser_sites_passed": 1}, {"top_eV": 2.34, "top_is": "the highest point of a pull or a band, as no saddle converged", "neighbours_at_the_top_Å": "N 1.97, N 2.04, Si 2.04, Si 2.24, O 2.35", "next_site_eV": 0.99, "neighbours_there_Å": "N 1.80, O 1.92, Si 2.17", "guest_moves_Å": 3.3, "film's_largest_move_Å": 0.5}, {"top_eV": 1.46, "neighbours_at_the_top_Å": "N 1.83, N 2.08, O 2.19", "next_site_eV": 0.52, "neighbours_there_Å": "N 1.84, N 1.90, Si 2.17", "guest_moves_Å": 1.3, "film's_largest_move_Å": 1.0}, {"top_eV": 2.12, "neighbours_at_the_top_Å": "O 1.86, O 2.03, Si 2.16, O 2.39, Si 2.64", "next_site_eV": 2.03, "neighbours_there_Å": "O 1.81, O 2.05, Si 2.24, Si 2.24, O 2.32, O 2.33", "guest_moves_Å": 3.9, "film's_largest_move_Å": 1.2, "lesser_sites_passed": 2}], "film's_bonds_changed_at_the_end": "none", "lasting_change_in_the_film_eV": 0.0}}, "cell 2": {"search": "5 paths that a learned potential proposed, 363 pulls (50 of them drawing together atoms of the film that had lost a bond) and 11 bands met 133 sites and 39 converged saddles, in 10,829 force calls, of which the last 7,202 gained little or nothing.", "barrier_eV": {"r²SCAN": 2.88, "r²SCAN+rVV10": 2.88, "PBEsol": 2.49, "HSE06": 2.91, "DD-PBE0": 3.02}, "r²SCAN": {"lowest_site": {"film's_bonds_changed": {"broken": {"Si–N": 3, "Si–O": 1}, "made": {"Si–N": 1, "Si–O": 2}}, "neighbours_Å": "N 1.83, N 2.01, Si 2.16", "guest's_Bader_charge_e": 0.22, "cell's_moment_μB": 0, "highest_filled_level": {"over_the_film's_valence_edge_eV": 1.7, "share_on_the_guest": 0.83}, "lowest_empty_level": {"over_the_film's_valence_edge_eV": 3.6, "share_on_the_guest": 0.47}, "film's_strain_energy_eV": 3.25, "atoms_within_3.6_Å_of_the_guest_xyz": "N 1.25 -1.34 -0.05; N -1.71 1.03 -0.19; Si 1.37 1.05 1.30; O 0.30 1.30 2.51; Si -2.34 1.02 -1.75; Si 2.11 -1.76 -1.48; O 2.54 0.22 2.11; Si -2.86 1.39 1.02; N 0.27 2.92 -1.63; O 1.29 0.87 -3.00; Si 2.03 -2.68 0.74; N 2.12 2.61 0.83; O -1.36 1.42 -2.98"}, "highest_top": {"distance_from_the_lowest_site_Å": 4.5, "film's_bonds_changed_since_then": {"broken": {"Si–N": 2, "Si–O": 2}, "made": {"Si–N": 3, "Si–O": 1}}, "neighbours_Å": "N 1.89, Si 1.99, O 2.03, O 2.14, N 2.26", "guest's_Bader_charge_e": -0.1, "cell's_moment_μB": 0, "highest_filled_level": {"over_the_film's_valence_edge_eV": 1.81, "share_on_the_guest": 0.74}, "lowest_empty_level": {"over_the_film's_valence_edge_eV": 3.85, "share_on_the_guest": 0.34}, "film's_strain_energy_eV": 2.9, "atoms_within_3.6_Å_of_the_guest_xyz": "N -1.20 1.04 -1.01; Si 0.42 -1.07 -1.63; O -0.96 0.62 1.68; O 1.53 0.05 1.50; N 0.65 -2.16 -0.15; Si -1.43 1.74 0.46; Si 2.02 -1.37 0.79; Si 0.39 0.47 2.59; N -1.02 -1.19 -2.51; Si -1.93 0.29 -2.30; O -0.59 3.13 0.58; O 1.55 -0.89 -2.74; O 3.20 -0.89 -0.19; Si -0.75 -3.38 -0.04"}, "hops": [{"top_eV": 1.81, "top_is": "the highest point of a pull or a band, as no saddle converged", "neighbours_at_the_top_Å": "N 1.91, N 1.94, O 2.12, Si 2.15, Si 2.23", "next_site_eV": 0.47, "neighbours_there_Å": "N 2.03, N 2.04, Si 2.15, N 2.24", "guest_moves_Å": 1.9, "film's_largest_move_Å": 1.5, "lesser_sites_passed": 1}, {"top_eV": 2.16, "neighbours_at_the_top_Å": "O 1.84, N 1.85, Si 2.19", "next_site_eV": 0.22, "neighbours_there_Å": "N 1.86, O 2.06, Si 2.13", "guest_moves_Å": 2.2, "film's_largest_move_Å": 1.7, "lesser_sites_passed": 5}, {"top_eV": 2.29, "neighbours_at_the_top_Å": "N 1.80, O 1.93, Si 2.33, Si 2.37, Si 2.40", "next_site_eV": 0.46, "neighbours_there_Å": "N 1.76, O 1.88, Si 2.19", "guest_moves_Å": 2.3, "film's_largest_move_Å": 1.3, "lesser_sites_passed": 2}, {"top_eV": 2.88, "neighbours_at_the_top_Å": "N 1.89, Si 1.99, O 2.03, O 2.14, N 2.26", "next_site_eV": 1.52, "neighbours_there_Å": "N 1.87, Si 2.15, O 2.23", "guest_moves_Å": 3.2, "film's_largest_move_Å": 0.9}, {"top_eV": 2.44, "neighbours_at_the_top_Å": "O 2.02, O 2.13, Si 2.30, N 2.52", "next_site_eV": 1.3, "neighbours_there_Å": "N 1.84, O 1.91, Si 2.13", "guest_moves_Å": 2.4, "film's_largest_move_Å": 0.6, "lesser_sites_passed": 1}, {"top_eV": 2.86, "neighbours_at_the_top_Å": "O 1.90, N 1.92, Si 2.20", "next_site_eV": 2.34, "neighbours_there_Å": "N 1.95, O 2.03, O 2.06, Si 2.14", "guest_moves_Å": 3.4, "film's_largest_move_Å": 1.2, "lesser_sites_passed": 1}], "film's_bonds_changed_at_the_end": {"broken": {"Si–N": 2, "Si–O": 2}, "made": {"Si–N": 3, "Si–O": 1}}, "lasting_change_in_the_film_eV": -0.2}}}, "doubts": ["Some of these results are doubtful; see the notes after them."], "notes_on_the_results": {"doubts": ["The highest top in cell 1 is the highest point of a pull or a band, as no saddle converged, so it's rough, and more often too high than too low."]}, "run_times": ["further relaxations at one charge, in r²SCAN at the searches' cutoff, in our DFT code, 2 runs (111 atoms): 78 to 107 s each on one H100.", "a stretch of the search for hops, in r²SCAN at the searches' cutoff, in our DFT code, 4 runs (111 atoms): 370 to 1,159 s each on one H100.", "bands that could complete a lower chain, in r²SCAN at the searches' cutoff, in our DFT code (111 atoms): 68 s on one H100.", "single points in r²SCAN, with the search for lower states, in our DFT code, 7 runs (110 to 111 atoms): 46 to 1,248 s each on 8 vCPUs (AMD EPYC 9755, Intel Xeon Platinum 8488C).", "single points in r²SCAN, then r²SCAN+rVV10, then PBEsol, with the search for lower states, in our DFT code, 6 runs (111 atoms): 200 to 577 s each on 8 vCPUs (AMD EPYC 9755, Intel Xeon Platinum 8488C).", "single points in HSE06, then DD-PBE0, with the search for lower states, in our DFT code, 6 runs (111 atoms): 35 to 60 s each on one H100.", "relaxations of the film with the guest taken out, in r²SCAN at the searches' cutoff, in our DFT code, 2 runs (110 atoms): 147 to 153 s each on 4 vCPUs (AMD EPYC 9755).", "searches for saddles and their ends with a learned potential, and not DFT, 2 runs (111 atoms): 303 to 366 s each on one shared H100.", "saddles from proposed paths, in r²SCAN at the searches' cutoff, in our DFT code (111 atoms): 88 s on one H100."]}